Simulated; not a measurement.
{"formula": "MgRu6P4", "space_group": "P-6m2", "property": "optical response and colour of a metal", "method": {"name": "r²SCAN", "program": "dft", "known_error": "In our tests on 21 metals, its reflectance near 633 nm missed the measured one by 4 percentage points in the median, but by 19 to 28 in copper, TiN and AuAl₂, and in an earlier test by 38 in VN."}, "notes": ["The spectrum is that of independent particles, without local fields or spin–orbit coupling. The free electrons' damping isn't calculated, but taken as 0.1 eV. The transitions between bands are smeared by 0.1 eV, and their lifetimes, which would smooth peaks and dips, are left out.", "A reflectance is a flat surface's at normal incidence, and the colour is that of its mirror reflection in daylight. They and ε are means over polarisations. The film is free-standing and has that mean ε, and the sunlight is AM1.5G. The sphere is far smaller than the wavelength, and a value for a range is a mean over photon energy.", "The lowest plasmon is taken as the first energy at which ε₁ rises through zero with an ε₂ under 2, or under 5 if that zero is sharp. The strongest peak of energy loss can lie far higher. Over 8 eV ε₁ often grazes zero, so the plasmon can be many eV wide, and another zero could have counted. Its energy hasn't been tested against measurement."], "structure": {"cell": {"a": 6.981, "c": 3.536}, "sites": [["Mg", "1a", 0, 0, 0], ["Ru", "3j", 0.5379, 0.4621, 0], ["Ru", "3k", 0.1955, 0.8045, 0.5], ["P", "1c", "1/3", "2/3", 0], ["P", "3k", 0.8147, 0.1853, 0.5]], "relaxed_in": "r²SCAN", "starting_structure": "a calculated one, made by putting other elements into a structure from the Materials Project or the Crystallography Open Database and relaxing it with the learned potential PET-OMat"}, "values": {"unscreened_plasma_energy_of_free_electrons_eV": 3.29, "least_unscreened_plasma_energy_over_polarisations_eV": 2.77, "polarisation_of_plasmon_and_onset": "along c", "lowest_plasmon_eV": 22.75, "interband_onset_eV": null, "reflectance_percent": {"450 nm": 45, "550 nm": 53, "633 nm": 54, "650 nm": 54}, "permittivity_at_633_nm": {"ε1": 3.5, "ε2": 24}, "interband_ε2": {"0.5 eV": 39, "0.75 eV": 43, "1 eV": 35, "1.25 eV": 35, "1.5 eV": 29, "2 eV": 24, "3 eV": 14, "5 eV": 13}, "colour_CIELAB": {"L*": 78, "a*": -1, "b*": 7, "C*": 7}, "sunlight_absorbed_by_an_opaque_piece_percent": 45, "daylight_through_a_10_nm_film_percent": 22, "width_of_hyperbolic_range_eV": 0.0, "absorption_of_a_small_sphere_in_water_um2_per_um3": {"400 to 700 nm": 14, "700 to 1350 nm": 4.5}, "mean_interband_ε2_from_800_to_2500_nm": 37}, "ground_state": {"method": "r²SCAN", "program": "dft", "energy_above_hull_meV_per_atom": 0, "magnetic_order": "none"}, "notes_on_the_results": {"notes": ["The DFT code found the electrons' ground state again for the spectrum, with its own PAW datasets, at the structure that an earlier build had relaxed. The spectrum's ε₁ includes, at each photon energy, the part from the empty bands above those that are summed, and from the atoms' cores where their datasets allow that.", "The free electrons' plasma energy is 3.29 eV (2.8 across c and 4.1 along c). The plasmon is given for light polarised along c, where the crystal conducts best. That polarisation's ε₁ first rises through zero at 0.97 eV, but with an ε₂ of 23 that is too damped to count as a plasmon. The lowest zero that is sharp, or has little loss, is the plasmon at 22.75 eV.", "For light polarised along c, the ε₂ of the transitions between bands is already over 1 at 0.3 eV, the lowest energy that is looked at, so no onset is given. A clear window, in which it stays under 1 just above the plasmon, is looked for only where the plasmon lies under 5 eV.", "At 633 nm, depending on the polarisation, it reflects 56% across c and 49% along c, a contrast of 7 points.", "The absorption of a small sphere of it in water has no strong, clear peak between 0.5 and 5 eV, but rises to 41 μm² per μm³ by 5 eV. The sphere's plasmon needs ε₁ near −3.5 and a small ε₂.", "From 6.52 eV to 7.27 eV, ε₁ is negative for one polarisation and positive for another, and that is the widest of several such stretches. But to count as hyperbolic it has to be larger in size than ε₂ in both, and no such range is 0.05 eV wide. Within that stretch it comes nearest at 6.80 eV, where ε is 0.43 + 7.2i across c and −1.8 + 8.0i along c."]}, "run_times": {"this_property": ["r²SCAN single point with independent-particle optics (11 atoms, 588 k-points, 79 empty bands, k·p interpolation between the k-points): 77 s on 16 vCPUs (Intel Xeon)."]}}